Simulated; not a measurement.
{"formula": "Ce3Au3Sb4", "space_group": "I-43d", "property": "Mössbauer parameters", "of": {"nucleus": "121Sb"}, "method": {"name": "r²SCAN+rVV10", "program": "dft", "known_error": "In our tests its isomer shifts missed 16 measured ones by 0.5 mm/s on average, and its quadrupole couplings missed 83 measured ones of various elements, three of them Sb's, by 10% in the median."}, "notes": ["The parameters are for atoms at rest. Velocities are for the γ ray of 37.13 keV. The coupling is eQVzz, for the ground level's tabulated quadrupole moment Q of −543 mb (Stone, IAEA, INDC(NDS)-0833, 2021).", "The hyperfine field rests on the calculated magnetic order, leaves out its orbital and dipolar parts, and isn't given as a value. At Sb in Pd₂MnSb it was 15% too large (Phys. Rev. C 13, OSTI 7362589).", "The isomer shift is against InSb, from the density at the nucleus by a straight line that is fitted to the measured shifts of 16 sites. In our tests that line put InSb itself at +0.47 mm/s, and not at zero. How well it ranks similar crystals hasn't been tested.", "Spin–orbit coupling is left out, which can move the gradients at and beside Ce, Au and Sb. In our tests it moved some heavy elements' by next to nothing, and Bi's in Bi₂Se₃ by over half.", "The gradients are those of the magnetic state, whose order, uneven filling of the orbitals or slight distortion can give a site a gradient or an asymmetry that the structure's symmetry forbids.", "A range runs over a site's atoms, which the magnetic state makes differ.", "The remaining notes are on the crystal's structure and ground state.", "r²SCAN leaves the 4f electron of trivalent Ce at the Fermi level, which can make an insulator a metal. A partly filled 4f shell has several states in r²SCAN, and a calculation can end in one that is up to 0.1 eV per atom above the lowest.", "In our tests on intermetallic compounds and pnictides of trivalent Ce, HSE06 narrowed the gap in over a third, and widened it in most others. So the gap in r²SCAN+rVV10 can be too wide as well as too narrow.", "r²SCAN+rVV10 can choose the wrong magnetic order, or give one to a crystal that really has none."], "caution": "The crystal's structure or ground state is in some doubt; see the notes after the results.", "structure": {"cell": {"a": 10.081}, "sites": [["Ce", "12a", 0.375, 0, 0.25], ["Au", "12b", 0.875, 0, 0.25], ["Sb", "16c", 0.0854, 0.0854, 0.0854]], "relaxed_in": "r²SCAN+rVV10", "starting_structure": "a calculated one from the Open Quantum Materials Database"}, "values": {"sites": {"Sb": {"isomer_shift_mm_per_s": {"from": 0.4, "to": 0.41}, "quadrupole_coupling_mm_per_s": 9.99, "Vzz_1e21_V_per_m2": -22.8, "asymmetry": 0.01, "Vzz_axis": "along ⟨111⟩", "contact_hyperfine_field_T": null}}}, "ground_state": {"method": "r²SCAN+rVV10", "program": "dft", "energy_above_hull_meV_per_atom": 0, "magnetic_order": "ferrimagnetic", "kind_of_order_is_decided_in_this_method": false}, "notes_on_the_results": {"notes": ["At Sb the calculation gives a contact hyperfine field of −3.3 to +0.2 T, counted as positive along the crystal's net spin moment.", "By Löwdin's projections, Sb's valence shell holds 1.64 s and 3.73 p electrons, of which the p orbital along the axis of Vzz holds 1.37 electrons, and the two across it 1.18 each on average. These counts move charge from anions to cations, so they compare only between sites with like neighbours, and to about 0.03 electron. In our tests an imbalance of under 0.2 electron followed the gradient poorly. In a few test crystals an s electron was worth about −19 mm/s of shift, and a p electron +1.", "The remaining notes are on the crystal's structure and ground state.", "The magnetic order is undecided, since the states that were compared may fill their orbitals differently.", "The ground state's band edges weren't searched for again with spin–orbit coupling, so its gap with that may be too wide."]}, "run_times": {"this_property": ["r²SCAN+rVV10 single point with electric field gradients, with its SCF unconverged, 2 runs (20 atoms, 128 k-points, spin-polarised): 20 to 33 min each on 16 vCPUs (AMD EPYC).", "r²SCAN+rVV10 single point with electric field gradients (20 atoms, 128 k-points, spin-polarised): 48 min on 32 vCPUs (AMD EPYC).", "r²SCAN+rVV10 single point, with its SCF unconverged (20 atoms, 128 k-points, spin-polarised): 21 min on 16 vCPUs (AMD EPYC).", "r²SCAN+rVV10 single point (20 atoms, 128 k-points, spin-polarised): 49 min on 32 vCPUs (AMD EPYC).", "Together these used 72 vCPU-hours."]}}